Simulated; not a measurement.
{"formula": "Ag2Ta4O11", "space_group": "R-3c", "property": "point defect", "of": {"defect": "interstitial Ag"}, "method": {"name": "HSE06 supercell at one k-point, with the atoms held where r²SCAN left them after a search in PBEsol, and corrected for its size", "program": "VASP 6.6.1, with our DFT code for the band gap and the permittivities, and pydefect 0.10.1 for the correction"}, "notes": ["Charges from +3 to −1 were calculated, in a supercell of 102 atoms whose images lie 10.8 Å apart. There, at one mean-value k-point, away from Γ, VASP relaxed twelve defect structures with PBEsol, and then, with r²SCAN, the best at each charge that the defect held. A relaxation stops, often at its first step in the second functional, once it is predicted to gain under 4 meV more in the first or 8 meV in the second, and that gain is counted. One that runs out of steps may have up to 50 meV left. The size correction (after Kumagai and Oba) uses a static permittivity of 59 to 107 by axis.", "Each charge's spin was chosen at a k-point that splits degenerate levels, and in PBEsol unless another came close there, so a higher one may be the true one. Only its likeliest places were calculated, so a lower one may have been missed. Only the nearest neighbours are listed, so longer bonds may be left out.", "In such a compound of Ta, HSE06's gap may be too wide as well as too narrow, and the levels' depths err with it.", "The remaining notes are on the crystal's structure and ground state.", "r²SCAN puts Cu's and Ag's filled d levels too high, so such a compound's gap is typically 0.8 to 1.5 eV too narrow, and can close."], "caution": "Some of these results are doubtful; see the notes after them.", "values": {"host_band_gap_eV": 4.13, "stable_charges": [2, 1, -1], "further_charges_may_be_stable": true, "transition_levels": [{"charges": "+2/+1", "above_valence_band_eV": 0.55, "below_conduction_band_eV": 3.58}, {"charges": "+1/-1", "above_valence_band_eV": 3.97, "below_conduction_band_eV": 0.16}]}, "structure": {"cell": {"a": 6.213, "c": 36.957}, "sites": [["Ag", "12c", 0, 0, 0.1707], ["Ta", "6b", 0, 0, 0], ["Ta", "18e", 0.3635, 0, 0.25], ["O", "12c", 0, 0, 0.0932], ["O", "18e", 0.752, 0, 0.25], ["O", "36f", 0.0347, 0.2768, 0.531]], "relaxed_in": "r²SCAN", "starting_structure": "a calculated one from the Materials Project"}, "ground_state": {"method": "r²SCAN", "program": "our DFT code", "energy_above_hull_meV_per_atom": 0, "magnetic_order": "none"}, "notes_on_the_results": {"notes": ["VASP then ran HSE06 on four of the defect's structures and on the perfect cell, with the atoms held. Those are the states that were stable in r²SCAN or might become so, with any other spin that lay lowest in PBEsol but that neither of the two could hold, and the hybrid hasn't tested any other charge. The valence-band top is the perfect cell's highest level, moved by r²SCAN's step from its k-point to the true top, and the gap of 4.1 eV is HSE06's by our DFT code. These values leave out spin–orbit coupling, which narrows the ground state's gap by 0.04 eV.", "A charge of +3 isn't counted, since its last carriers may belong to the host, and stay near the defect only in so small a cell. But it may be a real state of the defect.", "As the Fermi level rises through the gap, the defect's charge seems to go from +3 to +2, then +1, then −1. (+3/+2) isn't settled, and came out 0.28 eV above the valence-band top and 3.85 eV below the conduction-band bottom. (+2/+1) lies 0.55 eV above the valence-band top and 3.58 eV below the conduction-band bottom. (+1/−1) lies 3.97 eV above the valence-band top and 0.16 eV below the conduction-band bottom. It takes more than one electron at once (negative U), and there the charge 0 lies 0.16 eV higher by a hydrogen-like estimate.", "Counting from the valence-band top, the study from r²SCAN's energies, in the same gap, has (+2/+1) at 0.97 eV; (+1/−1) at 3.76 eV.", "At a charge of +1, it has 2 O at 2.08 Å, and one Ag atom has moved 1.4 Å away from it. At a charge of +2, with one unpaired electron and 53% of the atoms' spin on two Ag and one O, it has 2 O at 2.04 Å, and one Ag atom has moved 1.4 Å away from it. At a charge of −1, it has 5 O at 2.30 to 2.71 Å and 2 Ag at 2.54 to 2.63 Å, and 2 Ag atoms have moved 0.7 to 0.9 Å away from it. At a charge of +3, it has 2 O at 2.03 Å, and 2 Ag atoms have moved 1.2 to 1.5 Å away from it.", "Where Ag has a partly filled d or f shell, its levels are less sure, since its structures and spins come from semilocal functionals, and a hybrid too can misplace such a shell. That near the valence-band top, and at so high a charge, (+3/+2) may not lie in the gap at all, given the error of the correction for the cell's size."], "on_the_method": {"known_error": "This sort of defect wasn't checked systematically, but donors' levels deeper than 0.1 eV were 0.3 eV from measured ones on average, and anion vacancies' 0.5 eV."}}, "run_times": {"this_property": ["Our DFT code, r²SCAN single point (34 atoms, 32 k-points): 22 s on 4 vCPUs (Intel Xeon Platinum 8259CL).", "Our DFT code, HSE06 single point with band energies (34 atoms, 32 k-points, bands at 2 k-points): 96 s on 16 vCPUs (AMD EPYC).", "Our DFT code, r²SCAN single point with band energies (34 atoms, 50 k-points, bands at 4 k-points): 31 s on 4 vCPUs (Intel Xeon Platinum 8124M).", "Our DFT code, r²SCAN DFPT Γ-point phonons, permittivity and Born charges with their ground state (34 atoms, 49 k-points, further k-points of its own for the field's response): 2.8 min on 16 vCPUs (AMD EPYC).", "pydefect, finite-size charge corrections, 24 runs: 2 to 3 s each on 4 vCPUs, summing to 51 s.", "Its runs, timed or not, include those on the perfect crystal, and the semilocal search for the defect's structures."]}}